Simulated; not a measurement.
{"series": "Reduction of M(IV) with 3 × chloride, at a net charge of −1, to M(III), with a proton for each electron", "what_changes": "the element M", "about": "These values are gathered from the members' own records, and the series may have further members that aren't given here. A pair of members is compared in the methods that have both. The methods disagree on it if two put it in opposite orders, each by more than any stated margin, and it's otherwise too close to tell if one is within that margin. Signs are counted likewise. A percentage is null where the mean size is within the margin. Agreement between methods doesn't show that they're right.", "quantities": [{"quantity": "standard potential against the hydrogen electrode, in V, with 12 outer waters", "methods_and_checks": ["Single points in def2-TZVPD and SMD water, with any CCSD(T) in a local approximation (DLPNO) and near its basis limit, on B3LYP-D4's structures and vibrations of the lowest forms that a learned potential proposed, at 25 °C. Any CCSD(T) has ωB97M-V's outer waters. All methods share their arrangements, which scatter by about 6 kJ/mol a solute, so small differences between members may be chance. Against 76 potentials that were measured, or follow from measured constants, ωB97M-V's values with 12 outer waters were 0.20 V off on average (34% of their mean size), with a mean error of +0.12. The other methods' average misses were: PBE0-D3(BJ) 0.19, r²SCAN-D4 0.31, CCSD(T) 0.08 (on 12). Between like-charged cases that differ only in the ion or the ligand, the 104 changes were off by 35% of their measured mean size, and 96% of the 83 of 0.2 V or more had the right sign. Within one oxidation state, the 46 changes were off by 14% of their measured mean size, and 100% of the 35 of 0.2 V or more had the right sign. The check of ωB97M-V, whose marks were 0.3 V, 50% and 85%, was passed."], "members": [{"member": "Ti", "note": "[TiOCl₃(H₂O)₂]⁻ + H⁺ + e⁻ ⇌ [TiCl₃(OH)(H₂O)₂]⁻.", "ωB97M-V": 0.35, "PBE0-D3(BJ)": 0.14, "r²SCAN-D4": -0.32}, {"member": "Mo", "note": "[MoCl₃(OH)₂(H₂O)]⁻ + H⁺ + e⁻ ⇌ [MoCl₃(OH)(H₂O)₂]⁻.", "ωB97M-V": 0.37, "PBE0-D3(BJ)": 0.29, "r²SCAN-D4": 0.02}], "agreement": {"margin": 0.05, "all methods": {"on_each_member's_sign": {"agree": 0, "disagree": 1, "too_close_to_tell": 1}, "on_each_pair's_order": {"agree": 0, "disagree": 0, "too_close_to_tell": 1}}, "PBE0-D3(BJ) against ωB97M-V": {"on_each_member's_sign": {"agree": 2, "disagree": 0}, "on_each_pair's_order": {"agree": 0, "disagree": 0, "too_close_to_tell": 1}, "mean_difference": -0.145, "mean_absolute_difference_as_percent_of_the_mean_size": 40.3, "mean_absolute_difference_in_changes_between_members_as_percent_of_their_mean_size": null}, "r²SCAN-D4 against ωB97M-V": {"on_each_member's_sign": {"agree": 0, "disagree": 1, "too_close_to_tell": 1}, "on_each_pair's_order": {"agree": 0, "disagree": 0, "too_close_to_tell": 1}, "mean_difference": -0.51, "mean_absolute_difference_as_percent_of_the_mean_size": 141.7, "mean_absolute_difference_in_changes_between_members_as_percent_of_their_mean_size": null}}}, {"quantity": "standard potential against the hydrogen electrode, in V, with no outer waters", "methods_and_checks": ["Single points in def2-TZVPD and SMD water, with any CCSD(T) in a local approximation (DLPNO) and near its basis limit, on B3LYP-D4's structures and vibrations of the lowest forms that a learned potential proposed, at 25 °C. Each species' form was chosen by ωB97M-V, allowing for outer waters, and so needn't be its lowest without them, or in another method. Against 76 potentials that were measured, or follow from measured constants, ωB97M-V's values with no outer waters were 0.47 V off on average (83% of their mean size), with a mean error of +0.43. The other methods' average misses were: PBE0-D3(BJ) 0.36, r²SCAN-D4 0.27, LC-ωPBE-D3(BJ) 0.44, CCSD(T) 0.29 (on 12). Between like-charged cases that differ only in the ion or the ligand, the 104 changes were off by 29% of their measured mean size, and 99% of the 83 of 0.2 V or more had the right sign. Within one oxidation state, the 46 changes were off by 18% of their measured mean size, and 100% of the 35 of 0.2 V or more had the right sign. The check of ωB97M-V, whose marks were 0.3 V, 50% and 85%, was missed."], "members": [{"member": "Ti", "note": "[TiOCl₃(H₂O)₂]⁻ + H⁺ + e⁻ ⇌ [TiCl₃(OH)(H₂O)₂]⁻.", "ωB97M-V": 0.14, "PBE0-D3(BJ)": -0.03, "r²SCAN-D4": -0.49, "LC-ωPBE-D3(BJ)": 0.17}, {"member": "Mo", "note": "[MoCl₃(OH)₂(H₂O)]⁻ + H⁺ + e⁻ ⇌ [MoCl₃(OH)(H₂O)₂]⁻.", "ωB97M-V": 0.07, "PBE0-D3(BJ)": -0.07, "r²SCAN-D4": -0.34, "LC-ωPBE-D3(BJ)": 0.12}], "agreement": {"margin": 0.05, "all methods": {"on_each_member's_sign": {"agree": 0, "disagree": 2}, "on_each_pair's_order": {"agree": 0, "disagree": 1}}, "PBE0-D3(BJ) against ωB97M-V": {"on_each_member's_sign": {"agree": 0, "disagree": 1, "too_close_to_tell": 1}, "on_each_pair's_order": {"agree": 0, "disagree": 0, "too_close_to_tell": 1}, "mean_difference": -0.155, "mean_absolute_difference_as_percent_of_the_mean_size": 147.6, "mean_absolute_difference_in_changes_between_members_as_percent_of_their_mean_size": 42.9}, "r²SCAN-D4 against ωB97M-V": {"on_each_member's_sign": {"agree": 0, "disagree": 2}, "on_each_pair's_order": {"agree": 0, "disagree": 1}, "mean_difference": -0.52, "mean_absolute_difference_as_percent_of_the_mean_size": 495.2, "mean_absolute_difference_in_changes_between_members_as_percent_of_their_mean_size": 314.3}, "LC-ωPBE-D3(BJ) against ωB97M-V": {"on_each_member's_sign": {"agree": 2, "disagree": 0}, "on_each_pair's_order": {"agree": 0, "disagree": 0, "too_close_to_tell": 1}, "mean_difference": 0.04, "mean_absolute_difference_as_percent_of_the_mean_size": 38.1, "mean_absolute_difference_in_changes_between_members_as_percent_of_their_mean_size": 28.6}}}]}